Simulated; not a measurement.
{"formula": "BaCoN3", "space_group": "C2/m", "property": "phonon spectrum", "method": {"name": "harmonic phonons by finite displacements in r²SCAN", "program": "The DFT code for the forces and phonopy 4.13 for the interpolation, with our own scripts for the force constants and sums", "known_error": "In our tests of r²SCAN on magnetic insulators, mostly with a U, the highest optical frequency at Γ, without any longitudinal shift, was typically 1% from the measured one and at worst 35% (17 crystals), and the entropy, which lacks the spins' part, up to 22% too low (4)."}, "notes": ["The force constants are from frozen waves at 8 distinct wavevectors, on a superlattice that is at least 8 Å across.", "Its magnetic state has less symmetry than its space group, as has any distortion that comes with it, which can split modes, and where it makes two kinds of one named point, the softer is listed.", "The LO–TO splitting is from Born charges and ε∞ found by perturbation theory with PBEsol+U, on the crystal as relaxed in PBEsol+U, with a U of 3.32 eV on Co, so the longitudinal modes and the highest frequency are less sure than the rest.", "The sums over the modes are given whether or not the crystal survives to each temperature, and leave out anharmonicity, thermal expansion and the spins' part.", "An instability between the calculated wavevectors could be missed, as could a weak one to a uniform strain.", "The Debye temperature is that of a Debye spectrum with the same mean frequency, and can lie far from the usual one, which rests on the sound waves.", "Wavevectors q are in the reciprocal axes of the conventional cell.", "The remaining notes are on the crystal's structure and ground state.", "r²SCAN can choose the wrong magnetic order, or give one to a crystal that really has none."], "caution": "Some of these results are doubtful; see the notes after them.", "values": {"has_imaginary_modes": false, "highest_frequency_cm-1": 1919, "optical_frequencies_at_gamma_cm-1": [78, 85, 86, 106, 114, 118, 121, 123, 161, 165, 168, 199, 237, 325, 360, 407, 447, 471, 495, 506, 539, 623, 624, 722, 738, 1805, 1913], "frequencies_at_zone_boundary_cm-1": {"q = (0, 0, 1/2)": [30, 32, 51, 68, 76, 99, 111, 111, 114, 122, 134, 158, 159, 179, 194, 237, 326, 363, 406, 445, 473, 491, 509, 539, 620, 624, 728, 740, 1914, 1914], "q = (1, 0, 1/2)": [31, 41, 68, 74, 95, 95, 99, 110, 122, 133, 135, 147, 157, 164, 199, 225, 325, 376, 404, 449, 473, 487, 514, 546, 621, 622, 710, 754, 1841, 1900], "q = (1/2, 1/2, 0)": [38, 48, 61, 86, 94, 94, 108, 114, 120, 123, 136, 157, 161, 166, 194, 272, 325, 384, 404, 447, 471, 490, 504, 539, 618, 624, 708, 742, 1826, 1879], "q = (1, 0, 0)": [38, 49, 56, 71, 73, 98, 105, 108, 118, 136, 139, 150, 160, 173, 194, 221, 325, 374, 402, 451, 473, 491, 512, 547, 619, 624, 703, 754, 1868, 1876], "q = (1/2, 1/2, 1/2)": [42, 51, 63, 80, 91, 96, 106, 113, 119, 120, 136, 156, 163, 174, 196, 268, 324, 379, 405, 449, 474, 489, 505, 540, 619, 622, 703, 744, 1854, 1865]}, "dispersion_cm-1": {"(ζ, 0, 0)": {"ζ = 0": [0, 0, 0, 78, 85, 86, 106, 117, 118, 123, 127, 161, 168, 192, 199, 237, 325, 360, 407, 447, 471, 501, 508, 539, 623, 624, 722, 747, 1835, 1913], "ζ = 1/2*": [19, 31, 61, 68, 78, 86, 104, 112, 118, 130, 136, 155, 164, 182, 197, 228, 325, 368, 404, 449, 472, 496, 510, 544, 620, 625, 711, 751, 1845, 1901], "ζ = 1": [38, 49, 56, 71, 73, 98, 105, 108, 118, 136, 139, 150, 160, 173, 194, 221, 325, 374, 402, 451, 473, 491, 512, 547, 619, 624, 703, 754, 1868, 1876]}, "(0, ζ, 0)": {"ζ = 0": [0, 0, 0, 78, 85, 86, 106, 114, 121, 122, 156, 161, 165, 168, 199, 237, 325, 390, 407, 447, 471, 495, 506, 539, 623, 624, 722, 738, 1805, 1913], "ζ = 1/2*": [44, 52, 55, 82, 93, 100, 107, 114, 121, 124, 134, 151, 164, 168, 196, 270, 325, 386, 404, 447, 470, 490, 504, 539, 618, 623, 708, 742, 1825, 1880], "ζ = 1": [38, 49, 56, 71, 73, 98, 105, 108, 118, 136, 139, 150, 160, 173, 194, 221, 325, 374, 402, 451, 473, 491, 512, 547, 619, 624, 703, 754, 1868, 1876]}, "(0, 0, ζ)": {"ζ = 0": [0, 0, 0, 78, 85, 86, 106, 118, 119, 123, 132, 161, 165, 168, 199, 237, 325, 360, 407, 447, 471, 496, 511, 539, 623, 624, 722, 738, 1896, 1913], "ζ = 1/4*": [15, 16, 42, 67, 82, 91, 102, 115, 116, 127, 128, 160, 163, 173, 197, 237, 331, 362, 406, 446, 472, 493, 509, 539, 620, 625, 726, 739, 1902, 1917], "ζ = 1/2": [30, 32, 51, 68, 76, 99, 111, 111, 114, 122, 134, 158, 159, 179, 194, 237, 326, 363, 406, 445, 473, 491, 509, 539, 620, 624, 728, 740, 1914, 1914]}}, "density_of_states": {"bin_width_cm-1": 100, "percent_of_modes": [20, 30, 3, 7, 13, 7, 7, 7, 0, 0, 0, 0, 0, 0, 0, 0, 0, 0, 6, 1]}, "mean_frequency_cm-1": 398, "mean_frequency_by_element_cm-1": {"Ba": 91, "Co": 266, "N": 544}, "debye_temperature_of_the_mean_frequency_K": 763, "widest_gap_cm-1": 1050, "branch_groups": [{"branches": 15, "range_cm-1": [0, 200], "kinetic_energy_percent": {"Ba": 40, "N": 34, "Co": 26}}, {"branches": 1, "range_cm-1": [221, 273], "kinetic_energy_percent": {"N": 96}}, {"branches": 1, "range_cm-1": [317, 332], "kinetic_energy_percent": {"N": 52, "Co": 48}}, {"branches": 1, "range_cm-1": [360, 390], "kinetic_energy_percent": {"N": 94}}, {"branches": 1, "range_cm-1": [402, 407], "kinetic_energy_percent": {"N": 89, "Co": 11}}, {"branches": 1, "range_cm-1": [445, 451], "kinetic_energy_percent": {"N": 92}}, {"branches": 1, "range_cm-1": [470, 474], "kinetic_energy_percent": {"N": 86, "Co": 14}}, {"branches": 2, "range_cm-1": [485, 515], "kinetic_energy_percent": {"N": 99}}, {"branches": 1, "range_cm-1": [538, 547], "kinetic_energy_percent": {"N": 86, "Co": 14}}, {"branches": 2, "range_cm-1": [609, 630], "kinetic_energy_percent": {"N": 64, "Co": 36}}, {"branches": 1, "range_cm-1": [701, 728], "kinetic_energy_percent": {"N": 84, "Co": 16}}, {"branches": 1, "range_cm-1": [738, 755], "kinetic_energy_percent": {"N": 79, "Co": 21}}, {"branches": 2, "range_cm-1": [1805, 1919], "kinetic_energy_percent": {"N": 100}}], "zero_point_energy_meV_per_atom": 74.0, "vibrational_free_energy_meV_per_atom": {"50 K": 73, "100 K": 70, "200 K": 55, "298 K": 32, "600 K": -73, "1000 K": -267}, "vibrational_entropy_J_per_K_mol_atoms": {"50 K": 3.7, "100 K": 9.5, "200 K": 18.8, "298 K": 25.8, "600 K": 40.3, "1000 K": 52.1}, "isochoric_heat_capacity_J_per_K_mol_atoms": {"50 K": 6.0, "100 K": 10.8, "200 K": 16.0, "298 K": 18.9, "600 K": 22.3, "1000 K": 23.7}, "isochoric_specific_heat_at_298_K_J_per_g_K": 0.397, "mean_on_site_force_constant_N_per_m": {"Ba": 80, "Co": 415, "N": 456}, "rms_displacement_along_one_axis_at_298_K_Å": null, "rms_displacement_along_one_axis_at_0_K_Å": null, "rms_displacement_by_axis_at_298_K_Å": null}, "structure": {"cell": {"a": 11.486, "b": 4.349, "c": 7.682, "beta": 100.87}, "sites": [["Ba", "4i", 0.1762, 0, 0.2788], ["Co", "4i", 0.4651, 0, 0.3585], ["N", "4i", 0.3541, 0, 0.993], ["N", "4i", 0.3803, 0, 0.533], ["N", "4i", 0.4032, 0, 0.1402]], "relaxed_in": "r²SCAN", "starting_structure": "a calculated one from the Open Quantum Materials Database"}, "ground_state": {"method": "r²SCAN", "program": "dft", "energy_above_hull_meV_per_atom": 0, "magnetic_order": "antiferromagnetic"}, "notes_on_the_results": {"notes": ["No mode is imaginary at the wavevectors that were calculated. Between them the interpolation dips to 29i cm⁻¹ in a few modes, which is probably its own error. Calculated directly at q = (1/5, 1/5, 1/5), where it gave 25i, the lowest mode is 30 cm⁻¹.", "The optical frequencies at Γ are without the shift of the longitudinal modes, which takes none above the highest.", "The zone's boundary is listed only where a wave doubles the cell. The softest mode there has 64% of its kinetic energy on Ba and 26% on Co, and moves the atoms mostly along a.", "The displacements are unsettled and may be far off, and the sums at 50 to 200 K are less sure than the rest, since they rest on the longest waves, which the interpolation makes too soft.", "The forces are those of its calculated antiferromagnetic order at 0 K.", "The dispersion's lines are in the reciprocal axes of the conventional cell, and run from Γ up to the wave that doubles the primitive cell. A point with * is interpolated, which is least sure for the lowest branches, and can make a real mode imaginary. At ζ = 0 the longitudinal modes have their shift for that direction. On a superlattice under 10 Å across, a low mode with * can be off by half or more, as one was in our test of HfVGe. The moments make some equivalent directions unlike. Each line is only one of those, and its indices don't say which. Here the interpolation may well make the lowest modes too soft.", "The remaining notes are on the crystal's structure and ground state.", "Without a U, the gap in r²SCAN of a compound with moments on an open d shell can be several times too narrow."]}, "run_times": {"this_property": ["r²SCAN single point, 161 runs (spin-polarised): from 33 s (20 atoms, 160 k-points) to 5.4 min (100 atoms, 32 k-points) on 16 vCPUs (AMD EPYC), summing to 5.2 h.", "PBEsol+U single point, 4 runs (20 atoms, spin-polarised): from 13 s (18 k-points, light settings) to 20 s (32 k-points) on 4 vCPUs (AMD EPYC), summing to 65 s.", "PBEsol+U single point, 2 runs (20 atoms, spin-polarised): 18 s (120 k-points) and 23 s (128 k-points) on 16 vCPUs (AMD EPYC).", "PBEsol+U search for the lowest filling of the orbitals, 2 runs (20 atoms, 12 k-points, spin-polarised, light settings): 21 to 40 s each on 4 vCPUs (AMD EPYC).", "PBEsol+U relaxation (20 atoms, 60 k-points, spin-polarised, 8 steps): 23 s on 16 vCPUs (AMD EPYC).", "PBEsol+U single point with band energies, 3 runs (20 atoms, 120 k-points, spin-polarised): from 28 s (bands at 30 k-points) to 42 s (bands at 196 k-points) on 16 vCPUs (AMD EPYC), summing to 99 s.", "PBEsol+U DFPT permittivity and Born charges with their ground state (20 atoms, 60 k-points, further k-points of its own for the field's response, spin-polarised): 2.7 min on 16 vCPUs (AMD EPYC).", "phonopy, phonon spectrum and thermal properties from given force constants (10 atoms): 4 s on 4 vCPUs (AMD EPYC).", "phonopy, phonon density of states from given force constants (10 atoms): 3 s on 4 vCPUs (AMD EPYC).", "phonopy, phonon dispersion from given force constants (10 atoms): 2 s on 4 vCPUs (Intel Xeon).", "Together these used 85 vCPU-hours."]}}